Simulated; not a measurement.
{"formula": "Mg4ZnO5", "space_group": "C2/m", "property": "point defect", "of": {"defect": "F on O's site", "site": ["O", "4i", 0.3974, 0, 0.1022]}, "method": {"name": "r²SCAN supercell at one k-point, searched from several starting structures in PBEsol, corrected for its size, and set against HSE06's band edges", "program": "VASP 6.6.1, with our DFT code for the band edges and the permittivity, and pydefect 0.10.1 for the correction", "known_error": "Twenty donors' levels were 0.15 eV from measured ones on average, but the seven deeper than 0.1 eV were 0.4 off and the worst 1.4; formation energies were 0.5 eV off for Schottky and Frenkel pairs, nearly all in halides, and a like calculation of neutral oxygen vacancies was 0.8 eV off."}, "notes": ["The remaining notes are on the crystal's structure and ground state.", "The gap in r²SCAN is typically 20 to 30% too narrow, by our tests."], "caution": "Some of these results are doubtful; see the notes after them.", "values": {"host_band_gap_eV": 5.4, "stable_charges": [1, -1], "further_charges_may_be_stable": true, "transition_levels": [{"charges": "+1/-1", "above_valence_band_eV": 5.24, "below_conduction_band_eV": 0.16}], "formation_energy_with_fermi_level_at_valence_band_top_eV": {"+1": -2.36, "-1": 8.12}, "formation_energy_with_fermi_level_in_mid_gap_eV": 0.34, "growth_for_these_energies": {"favours_the_defect": "most", "chemical_potentials_from_elements_at_0_K_eV": {"F": -4.42, "O": -3.27}, "in_equilibrium_with": ["the phases into which the crystal would decompose, in its place", "elemental Zn", "solid MgO from the Materials Project", "solid ZnO from the Materials Project", "solid MgF₂ from the Materials Project"]}}, "structure": {"cell": {"a": 9.89, "b": 2.984, "c": 7.304, "beta": 119.53}, "sites": [["Mg", "4i", 0.2017, 0, 0.7996], ["Mg", "4i", 0.4016, 0, 0.602], ["Zn", "2a", 0, 0, 0], ["O", "2c", 0, 0, 0.5], ["O", "4i", 0.2013, 0, 0.303], ["O", "4i", 0.3974, 0, 0.1022]], "relaxed_in": "r²SCAN", "starting_structure": "a calculated one from the Alexandria database"}, "ground_state": {"method": "r²SCAN", "program": "our DFT code", "energy_above_hull_meV_per_atom": 18, "magnetic_order": "none"}, "notes_on_the_results": {"notes": ["Charges from +1 to −1 were calculated, in a supercell of 100 atoms whose images lie 9.9 Å apart. There, at one mean-value k-point, away from Γ, VASP relaxed 13 defect structures with PBEsol, and then, with r²SCAN, the best at each charge that the defect held. A relaxation stops, often at its first step in the second functional, once it is predicted to gain under 4 meV more in the first or 8 meV in the second, and that gain is counted. One that runs out of steps may have up to 50 meV left. The size correction (after Kumagai and Oba) uses a static permittivity of 11.5 to 12.3 by axis. Of three sites it is on the one that is lowest at a charge of +1, by 0.10 and 0.10 eV in PBEsol. Its other charges were started only there, and on another site its levels may differ.", "Aligned by the mean electrostatic potential, HSE06's valence-band top lies 0.93 eV below r²SCAN's, and its conduction-band bottom 0.14 eV above r²SCAN's, whose gap is 4.33 eV with the supercell's settings. Unless it is said below, a deep level stays put while those edges move, so its depth changes by that edge's shift.", "The level (+1/−1) is where those two charges cross, but the charge 0 may be stable between them, since the search for a trapped electron found only one that has at most a quarter of its orbital on any one atom, and whose depth this method can't give. Such a carrier can still be a small polaron that one atom shares with its neighbours. By r²SCAN or r²SCAN+rVV10, with the self-interaction taken out, most that we examined had over two thirds of their orbital on seven atoms. The charge of −1 may not be stable at all, since the state at a charge of 0 may lie lower.", "At a charge of +1, it has 4 Mg at 2.10 to 2.19 Å and 2 Zn at 2.38 Å, where O had 4 Mg at 2.10 Å and 2 Zn at 2.14 Å. At a charge of −1, it has 4 Mg at 1.87 to 2.30 Å, where O had 4 Mg at 2.10 Å and 2 Zn at 2.14 Å (of which 2 Zn are now 2.55 Å away), and lies 0.6 Å off the site.", "These energies put the crystal 18 meV per atom above its competing phases of other formulas, which is within the functional's error, so it is taken as level with them, which narrows the chemical potentials' range or fixes them.", "These further numbers aren't settled. At a charge of 0 the search for a trapped electron found one that is bound by 0.67 eV, but only 21% of it lies on its leading atom. The distortion that traps the electron costs 1.62 eV, so that its light would peak at 3.11 eV.", "F₂ and O₂ are taken as no richer than at 1000 K and 1 bar, and all else is at 0 K. With the Fermi level less than 2.36 eV above the valence-band top its energy is below zero, so it would form until it had pushed the Fermi level back.", "Only the nearest neighbours are listed, so longer bonds may be left out. HSE06 often makes so wide a gap too narrow, by a few tenths of an eV or, in the widest, by over 2 eV, so levels may lie further from one edge or both than is given, and one just inside the true gap may be missed. The edges' error also passes into the formation energies of charged states, and of those with a shallow or localised carrier."]}, "run_times": {"this_property": ["Our DFT code, r²SCAN single point (10 atoms, 108 k-points): 5 s on 4 vCPUs (Intel Xeon 6975P-C).", "Our DFT code, HSE06 single point with band energies (10 atoms, 81 k-points, bands at 4 k-points): 25 s on 16 vCPUs (AMD EPYC).", "Our DFT code, r²SCAN single point with band energies (10 atoms, 225 k-points, bands at 4 k-points): 6 s on 4 vCPUs (AMD EPYC 9R45).", "Our DFT code, r²SCAN DFPT Γ-point phonons, permittivity and Born charges with their ground state (10 atoms, 108 k-points, further k-points of its own for the field's response): 68 s on 4 vCPUs (Intel Xeon Platinum 8488C).", "pydefect, finite-size charge corrections, 16 runs: 2 to 5 s each on 4 vCPUs (AMD EPYC), summing to 44 s.", "Its runs, timed or not, include those on the perfect crystal, and any on an element, but not those behind its hull of competing phases."]}}